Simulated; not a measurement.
{"formula": "SrPt3As", "space_group": "I4mm", "property": "Bader charges", "method": {"name": "r²SCAN, with Bader's analysis of the density", "program": "our DFT code", "known_error": "In our tests on over 100 crystals, our DFT code's and VASP's mean charges of an element differed by 0.01 e in the median, and by about 0.3 e at most, in perchlorates, where our DFT code's match a calculation with all the electrons."}, "notes": ["Sites are numbered by element in the order of the structure's list, and are given only where an element's atoms differ by 0.05 e or more.", "A Bader charge is not an oxidation state: in a salt it's usually smaller, and in an alloy it also counts how the atoms share the space.", "Our own script averages the atoms' charges, and gives any maximum of the density on a bond between two like atoms of a non-metal or metalloid to those atoms.", "Electrons between the atoms, as in an electride, count as an atom's unless the density has a maximum there.", "The values leave out spin–orbit coupling."], "structure": {"cell": {"a": 4.161, "c": 11.121}, "sites": [["Sr", "2a", 0, 0, 0], ["Pt", "2a", 0, 0, 0.4161], ["Pt", "4b", 0, 0.5, 0.2502], ["As", "2a", 0, 0, 0.629]], "relaxed_in": "r²SCAN", "starting_structure": "a calculated one from the Alexandria database"}, "values": {"mean_charges_e": {"Sr": 1.43, "Pt": -0.53, "As": 0.16}, "charges_of_unlike_sites_e": {"Pt1": -0.72, "Pt2": -0.44}, "mean_basin_volumes_Å3": {"Sr": 16.7, "Pt": 21.2, "As": 16.1}}, "ground_state": {"method": "r²SCAN", "program": "our DFT code", "energy_above_hull_meV_per_atom": 55, "magnetic_order": "none"}, "run_times": {"this_property": ["Our DFT code, r²SCAN single point with Bader charges (5 atoms, 864 k-points): 20 s on 4 vCPUs (AMD EPYC)."]}}